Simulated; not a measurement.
{"formula": "Co2ZrAl", "space_group": "Fm-3m", "property": "orbital make-up of the electronic states", "method": {"name": "r²SCAN, with Löwdin's projections of the states", "program": "our DFT code", "known_error": "In our tests on 61 crystals, our DFT code and VASP agreed within 0.05 eV on a centre and 1 point on a share nine times in ten, but another choice of orbitals often changes a share by 10 to 60% of itself, and typically moves a centre by 0.1 eV, or by 0.3 for an early metal's d and 0.7 for a metal's p."}, "notes": ["Our DFT code projects the states on free atoms' orbitals, made orthogonal by Löwdin's method, and our own script averages over energy, so counts and shares are approximate.", "A shell's centre is the mean energy of the middle 80% of its filled states, over all its element's atoms, and its marks are the means around their 10% and 90% points. Its count includes its share of the bonds, so a formally empty shell has one too.", "Energies are from the Fermi level, and states are counted down to −12 eV, or −17 for Zr 4d and Al 3p. A shell may have gaps between its marks, so its centre is a mean and needn't be a level. Weight in a distant band can pull a mark far out, and the centre too.", "Densities of states are of both spins, and are converged to about 5%, except beside narrow peaks and in dips. Those at the Fermi level are averaged over about 0.1 eV, so beside a steep edge they take in its tail.", "The rest of the states lies in shells that aren't named, such as most elements' outer s, or in no orbital, as between the atoms. Most metals' empty p shells aren't projected on, so their neighbours' counts and shares take in part of that weight.", "The remaining notes are on the crystal's structure and ground state.", "r²SCAN can give a metal moments that are too large, or that the real one lacks, and can choose the wrong order."], "caution": "The crystal's structure or ground state is in some doubt; see the notes after the results.", "values": {"filled_shells": {"Co 3d": {"electrons_per_atom": 7.8, "centre_eV": -2.23, "lower_mark_eV": -3.8, "upper_mark_eV": -1.2}, "Zr 4d": {"electrons_per_atom": 3.3, "centre_eV": -2.75, "lower_mark_eV": -5.3, "upper_mark_eV": -1.1}, "Al 3p": {"electrons_per_atom": 2.5, "centre_eV": -3.22, "lower_mark_eV": -5.4, "upper_mark_eV": -0.9}}, "states_at_the_fermi_level_per_eV_per_atom": 0.24, "mean_states_per_eV_per_atom_in_ranges_from_the_fermi_level": {"−1.5 to 0 eV": 0.86, "−0.3 to 0 eV": 0.24, "0 to 0.3 eV": 0.3, "0 to 1.5 eV": 0.56}, "shares_at_the_fermi_level_percent": {"Co 3d": 46, "Zr 4d": 22, "Al 3p": 19, "the rest": 12}, "states_at_the_fermi_level_per_eV_per_atom_of_its_element": {"Co 3d": 0.22, "Zr 4d": 0.22, "Al 3p": 0.19}}, "structure": {"cell": {"a": 6.08}, "sites": [["Co", "8c", 0.25, 0.25, 0.25], ["Zr", "4a", 0, 0, 0], ["Al", "4b", 0.5, 0.5, 0.5]], "relaxed_in": "r²SCAN", "starting_structure": "a calculated one from the Materials Project"}, "ground_state": {"method": "r²SCAN", "program": "our DFT code", "energy_above_hull_meV_per_atom": 0, "magnetic_order": "antiferromagnetic"}, "notes_on_the_results": {"notes": ["Within 1.5 eV of the Fermi level the density of states, per eV and atom and averaged over about 0.1 eV, is highest (2.39) at the lower end of that range. Within 1.5 eV of the Fermi level it is lowest (0.24) at −0.15 eV.", "The remaining notes are on the crystal's structure and ground state.", "In its magnetic order, a distortion strains the crystal by up to 2.1%, which is averaged out in the structure that is given."]}, "run_times": {"this_property": ["Our DFT code, r²SCAN single point with density of states (8 atoms, 384 k-points, 2,475-point k-mesh for the density of states, spin-polarised): 15 s on 16 vCPUs (AMD EPYC)."]}}